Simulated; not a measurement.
{"formula": "SrSc2Se4", "space_group": "Cmcm", "property": "dielectric response", "method": {"name": "r²SCAN perturbation theory for the field, and r²SCAN+rVV10 finite displacements for the vibrations, at 0 K", "program": "dft"}, "notes": ["In our tests on crystals that have gaps under 1.5 eV and no Pb or Bi, the electronic permittivity was up to 40% off.", "The indices and the reflectance, at normal incidence, hold well below the gap and above the vibrations, and the polarisability is by Clausius and Mossotti's relation. A single permittivity is a mean over directions, and the single index and the reflectance follow from the mean electronic permittivity. The principal indices are listed lowest first, and the birefringence is their spread.", "Tensors have x along a and y in the plane of a and b, and a Born tensor is that of the atom at its site's listed position, with a row for each direction of the field. An element's sites are numbered in the structure's order.", "The listed frequencies are harmonic, at Γ and transverse, with each degenerate set given once. Stability away from Γ wasn't calculated."], "caution": "Some of these results are doubtful; see the notes after them.", "structure": {"cell": {"a": 3.958, "b": 12.882, "c": 13.45}, "sites": [["Sr", "4c", 0, 0.1108, 0.25], ["Sc", "8f", 0, 0.3652, 0.067], ["Se", "4a", 0, 0, 0], ["Se", "4c", 0, 0.4346, 0.25], ["Se", "8f", 0, 0.2689, 0.6115]], "relaxed_in": "r²SCAN+rVV10", "starting_structure": "a calculated one from the Alexandria database"}, "values": {"static_permittivity": 21.6, "electronic_permittivity": 7.71, "ionic_permittivity": 13.9, "refractive_index": 2.78, "principal_refractive_indices": [2.731, 2.782, 2.817], "birefringence": 0.086, "reflectance_below_the_gap": 0.221, "electronic_polarisability_Å3_per_formula_unit": 28.3, "static_permittivity_tensor": [[22.5, 0, 0], [0, 16.9, 0], [0, 0, 25.4]], "electronic_permittivity_tensor": [[7.94, 0, 0], [0, 7.46, 0], [0, 0, 7.74]], "born_charges_e": [{"site": "Sr", "mean": 2.63, "tensor": [[2.41, 0, 0], [0, 2.92, 0], [0, 0, 2.54]]}, {"site": "Sc", "mean": 4.07, "tensor": [[4.48, 0, 0], [0, 3.68, 0.28], [0, 0.61, 4.03]]}, {"site": "Se1", "mean": -2.91, "tensor": [[-3.87, 0, 0], [0, -3.0, 0.81], [0, 0.83, -1.86]]}, {"site": "Se2", "mean": -2.78, "tensor": [[-1.45, 0, 0], [0, -2.32, 0], [0, 0, -4.57]]}, {"site": "Se3", "mean": -2.53, "tensor": [[-3.03, 0, 0], [0, -2.49, -0.07], [0, -0.02, -2.09]]}], "infrared_active_frequencies_cm-1": [27, 74, 91, 92, 106, 111, 122, 132, 145, 161, 163, 174, 180, 190, 206, 209, 234, 293], "permittivity_that_each_adds": [2.67, 0.28, 0.79, 0.1, 0.0, 0.43, 0.37, 0.58, 0.29, 0.0, 0.75, 3.87, 0.28, 0.12, 0.19, 1.47, 1.69, 0.0], "other_optical_frequencies_cm-1": [58, 65, 71, 87, 108, 110, 113, 135, 137, 140, 146, 153, 172, 172, 175, 176, 177, 240, 260, 272, 274], "highest_polar_longitudinal_frequency_cm-1": 311}, "ground_state": {"method": "r²SCAN+rVV10", "program": "dft", "energy_above_hull_meV_per_atom": 29, "magnetic_order": "none"}, "notes_on_the_results": {"notes": ["The least direct gap is only 1.31 eV in r²SCAN+rVV10, whose gaps are usually too narrow, so the electronic permittivity and the figures that grow with it may be too large. In our tests r²SCAN's ε∞ was 7% above measurement in GaAs, but 29% in Cu₂O, whose band edge has d states.", "Of the 13.9 that the ions add to the mean permittivity, 3.87 comes from the vibration at 174 cm⁻¹ (kinetic energy 51% Sc and 41% Se), 2.67 from that at 27 cm⁻¹ (66% Se, 19% Sr and 15% Sc) and 1.69 from that at 234 cm⁻¹ (73% Sc and 27% Se). The polar vibrations' mean frequency, weighted by what each adds and taken over inverse squares, is 58 cm⁻¹.", "The lowest optical vibration's kinetic energy is 66% Se, 19% Sr and 15% Sc, and the highest one's 82% Sc and 18% Se.", "The structure's symmetry forbids piezoelectricity.", "The remaining notes are on the crystal's structure and ground state.", "The crystal lies 29 meV per atom above another structure of this formula, one built by analogy with a form of SrLu₂Se₄, in space group Pnma.", "At its size, the gap in r²SCAN+rVV10 is typically 20 to 40% too narrow, by our tests, and can be under half the real one."], "on_the_method": {"known_error": "In our tests against measurements, in r²SCAN, electronic permittivities over 5, in transition metals' compounds, were typically 16% too high (12 crystals), and static ones from 20 to 40 were 16% off (20, mostly measured at room temperature)."}}, "run_times": {"this_property": ["r²SCAN+rVV10 finite-difference Γ-point phonons with their ground state, 2 runs (14 atoms): 2.0 min (80 k-points) and 3.9 min (324 k-points) on 16 vCPUs.", "r²SCAN DFPT permittivity and Born charges with their ground state (14 atoms, 80 k-points, further k-points of its own for the field's response): 70 s on 16 vCPUs (AMD EPYC).", "Together these used 1.9 vCPU-hours."]}}